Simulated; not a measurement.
{"formula": "CaSmCuO3Cl", "space_group": "P4/nmm", "property": "Bader charges", "method": {"name": "r²SCAN+U (U = 3 eV on Cu), with Bader's analysis of the density", "program": "our DFT code", "known_error": "In our tests on ten compounds of lanthanides with 4f in the core, our DFT code's charge on the lanthanide was 0.03 to 0.08 e higher than VASP's, and no other element's differed by more."}, "notes": ["Sites are numbered by element in the order of the structure's list, and are given only where an element's atoms differ by 0.05 e or more.", "A Bader charge is not an oxidation state: in a salt it's usually smaller, and in an alloy it also counts how the atoms share the space.", "Our own script averages the atoms' charges, and gives any maximum of the density on a bond between two like atoms of a non-metal or metalloid to those atoms.", "The remaining notes are on the crystal's structure and ground state.", "Sm is calculated as trivalent, with its 4f electrons held in the core, so their moment and levels are left out. Its PAW file is pslibrary's, regenerated with an added f projector that was set by agreement with VASP.", "Sm's empty 4f level may really lie below the conduction band, and narrow the gap.", "In our tests on ten oxides and oxychlorides of divalent Cu, the gap in r²SCAN with a U missed measured ones by 0.4 eV on average, and was from 1.0 too narrow to 0.4 too wide.", "r²SCAN+U can choose the wrong magnetic order, or give one to a crystal that really has none."], "structure": {"origin_choice": 2, "cell": {"a": 3.894, "c": 13.479}, "sites": [["Ca", "2c", 0.25, 0.25, 0.3369], ["Sm", "2c", 0.25, 0.25, 0.0894], ["Cu", "2c", 0.25, 0.25, 0.7769], ["O", "2a", 0.75, 0.25, 0], ["O", "4f", 0.75, 0.25, 0.2244], ["Cl", "2c", 0.25, 0.25, 0.576]], "relaxed_in": "r²SCAN+U (U = 3 eV on Cu)", "starting_structure": "a calculated one from the Materials Project"}, "values": {"mean_charges_e": {"Ca": 1.6, "Sm": 2.17, "Cu": 1.08, "O": -1.34, "Cl": -0.82}, "charges_of_unlike_sites_e": {"O1": -1.39, "O2": -1.32}, "mean_basin_volumes_Å3": {"Ca": 12.4, "Sm": 14.8, "Cu": 10.3, "O": 12.5, "Cl": 27.3}}, "ground_state": {"method": "r²SCAN+U", "program": "our DFT code", "energy_above_hull_meV_per_atom": 0, "magnetic_order_without_4f_moments": "antiferromagnetic"}, "run_times": {"this_property": ["Our DFT code, r²SCAN+U single point with Bader charges (28 atoms, 100 k-points, spin-polarised): 51 s on 16 vCPUs (AMD EPYC)."]}}